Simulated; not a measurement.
{"formula": "Ta4Ni4Ir5", "space_group": "I4/m", "property": "Bader charges", "method": {"name": "r²SCAN, with Bader's analysis of the density", "program": "our DFT code", "known_error": "In our tests on over 100 crystals, our DFT code's and VASP's mean charges of an element differed by 0.01 e in the median, and by about 0.3 e at most, in perchlorates, where our DFT code's match a calculation with all the electrons."}, "notes": ["Sites are numbered by element in the order of the structure's list, and are given only where an element's atoms differ by 0.05 e or more.", "A Bader charge is not an oxidation state: in a salt it's usually smaller, and in an alloy it also counts how the atoms share the space.", "Our own script averages the atoms' charges, and gives any maximum of the density on a bond between two like atoms of a non-metal or metalloid to those atoms.", "Electrons between the atoms, as in an electride, count as an atom's unless the density has a maximum there.", "The values leave out spin–orbit coupling."], "caution": "The crystal's structure or ground state is in some doubt; see the notes after the results.", "values": {"mean_charges_e": {"Ta": 1.54, "Ni": -0.23, "Ir": -1.04}, "charges_of_unlike_sites_e": {"Ir1": -0.69, "Ir2": -1.13}, "mean_basin_volumes_Å3": {"Ta": 12.2, "Ni": 12.0, "Ir": 17.7}}, "structure": {"cell": {"a": 9.806, "c": 3.856}, "sites": [["Ta", "8h", 0.1297, 0.242, 0], ["Ni", "8h", 0.0791, 0.6064, 0], ["Ir", "2a", 0, 0, 0], ["Ir", "8h", 0.3033, 0.4454, 0]], "relaxed_in": "r²SCAN", "starting_structure": "a calculated one from the Alexandria database"}, "ground_state": {"method": "r²SCAN", "program": "our DFT code", "energy_above_hull_meV_per_atom": 76, "magnetic_order": "ferromagnetic"}, "notes_on_the_results": {"notes": ["The remaining notes are on the crystal's structure and ground state.", "DFT often gives a metal weak moments that the real one lacks, so this one's may not be real."]}, "run_times": {"this_property": ["Our DFT code, r²SCAN single point with Bader charges (13 atoms, 648 k-points, spin-polarised): 95 s on 16 vCPUs (Intel Xeon)."]}}